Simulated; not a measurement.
{"formula": "Na3WO4F", "space_group": "Pnma", "property": "band gap", "method": {"name": "HSE06, without phonons or spin–orbit coupling, but for the values that name the coupling", "program": "dft"}, "notes": ["HSE06's band edges were sought on its k-mesh, at points where the ground state's bands lie at or near their edges, and where its own levels pointed to a narrower gap. So a place that symmetry doesn't fix is usually taken from those bands, and is only rough.", "The change that spin–orbit coupling makes to the gap is from HSE06 made self-consistent with it.", "Coordinates of k are in the reciprocal axes of the conventional cell."], "structure": {"cell": {"a": 5.551, "b": 7.505, "c": 12.834}, "sites": [["Na", "4c", 0.2252, 0.25, 0.1079], ["Na", "8d", 0.2234, 0.5414, 0.8199], ["W", "4c", 0.2091, 0.25, 0.5844], ["O", "4c", 0.3244, 0.25, 0.4553], ["O", "4c", 0.3872, 0.25, 0.9205], ["O", "8d", 0.1887, 0.5567, 0.1512], ["F", "4c", 0.0051, 0.25, 0.2686]], "relaxed_in": "r²SCAN", "starting_structure": "a calculated one from the Materials Project"}, "values": {"band_gap_eV": 6.36, "gap_type": "indirect", "valence_top_at": "near k = (0.5, 0.44, 0)", "conduction_bottom_at": "Γ", "least_direct_gap_eV": 6.39, "least_direct_gap_at": "Γ", "band_gap_with_spin_orbit_eV": 6.36, "least_direct_gap_with_spin_orbit_eV": 6.39}, "ground_state": {"method": "r²SCAN", "program": "dft", "energy_above_hull_meV_per_atom": 19, "band_gap_eV": 5.24, "band_gap_with_spin_orbit_eV": 5.24, "magnetic_order": "none"}, "notes_on_the_results": {"on_the_method": {"known_error": "In our tests on 35 oxides of early transition metals to which it gave over 4 eV, HSE06's gap was always wider than the measured one, mostly an edge of absorption, by 1.0 eV on average."}}, "run_times": {"this_property": ["HSE06 single point with band energies, 2 runs (36 atoms): 20 s (8 k-points, bands at 1 k-point) and 42 s (18 k-points, bands at 8 k-points) on 16 vCPUs (AMD EPYC).", "HSE06+SOC single point with band energies (36 atoms, 8 k-points, bands at 1 k-point): 62 s on 32 vCPUs (AMD EPYC).", "Together these used 50 vCPU-minutes."]}}